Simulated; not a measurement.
{"formula": "CaMgGe", "space_group": "Pnma", "property": "point defect", "of": {"defect": "Mg on Ca's site"}, "method": {"name": "HSE06 supercell at one k-point, with the atoms held where r²SCAN left them after a search in PBEsol, and corrected for its size", "program": "VASP 6.6.1, with our DFT code for the band gap and the permittivities, and pydefect 0.10.1 for the correction", "known_error": "This sort of defect wasn't checked systematically, but donors' levels deeper than 0.1 eV were 0.3 eV from measured ones on average, and anion vacancies' 0.5 eV."}, "notes": ["Charges from +2 to −2 were calculated, in a supercell of 48 atoms whose images lie 11.2 Å apart. There, at one mean-value k-point, away from Γ, VASP relaxed 13 defect structures with PBEsol, and then, with r²SCAN, the best at each charge that the defect held. A relaxation stops, often at its first step in the second functional, once it is predicted to gain under 4 meV more in the first or 8 meV in the second, and that gain is counted. One that runs out of steps may have up to 50 meV left. The size correction (after Kumagai and Oba) uses a static permittivity of 24 to 28 by axis, from our DFT code's perturbation theory with r²SCAN. That functional gives this crystal a direct gap of only 0.28 eV, so the permittivity is a rough one, from a coarse k-mesh that avoids the points of high symmetry.", "VASP then ran HSE06 on one of the defect's structures and on the perfect cell, with the atoms held. Those are the states that were stable in r²SCAN or might become so, and the hybrid hasn't tested any other charge. The valence-band top is the perfect cell's highest level, moved by r²SCAN's step from its k-point to the true top, and the gap of 0.3 eV is HSE06's by our DFT code.", "An electron that might trap itself beside it wasn't sought. Places off the site weren't searched at a charge of 0, and so small an ion may lie lower at one. Only the nearest neighbours are listed, so longer bonds may be left out."], "caution": "The crystal's structure or ground state is in some doubt; see the notes after the results.", "values": {"host_band_gap_eV": 0.29, "stable_charges": [0], "transition_levels": []}, "structure": {"cell": {"a": 7.5, "b": 4.439, "c": 8.33}, "sites": [["Ca", "4c", 0.0197, 0.25, 0.1805], ["Mg", "4c", 0.1428, 0.25, 0.5634], ["Ge", "4c", 0.2691, 0.25, 0.8856]], "relaxed_in": "r²SCAN", "starting_structure": "a calculated one from the Materials Project"}, "ground_state": {"method": "r²SCAN", "program": "our DFT code", "energy_above_hull_meV_per_atom": 0, "magnetic_order": "none"}, "notes_on_the_results": {"notes": ["The defect is neutral at every Fermi level, with no level found in the gap. No positive state was found to be stable in the gap. No negative state was found to be stable in the gap.", "Counting from the valence-band top, the study from r²SCAN's energies, in the same gap, has no level in the gap.", "At a charge of 0, it has 5 Ge at 2.90 to 3.23 Å, 6 Mg at 3.35 to 3.44 Å and 2 Ca at 3.61 Å, where Ca had 5 Ge at 3.09 to 3.22 Å, 6 Mg at 3.31 to 3.50 Å and 2 Ca at 3.75 Å.", "The remaining notes are on the crystal's structure and ground state.", "Learned potentials relaxed some other structures of this formula and put them higher, and DFT didn't calculate them, so one may still be lower.", "In r²SCAN, a gap as narrow as this crystal's is often half the real one, or less."]}, "run_times": {"this_property": ["Our DFT code, r²SCAN single point (12 atoms, 45 k-points): 7 s on 4 vCPUs (AMD EPYC).", "Our DFT code, HSE06 single point with band energies, 2 runs (12 atoms, 54 k-points, bands at 4 k-points): 96 s to 2.0 min each on 16 vCPUs (AMD EPYC).", "Our DFT code, r²SCAN single point with band energies (12 atoms, 72 k-points, bands at 4 k-points): 12 s on 4 vCPUs (AMD EPYC).", "Our DFT code, r²SCAN DFPT permittivity and Born charges with their ground state (12 atoms, 45 k-points): 3.3 min on 16 vCPUs (AMD EPYC).", "Our DFT code, r²SCAN DFPT Γ-point phonons with their ground state (12 atoms, 45 k-points): 9.2 min on 16 vCPUs (AMD EPYC).", "pydefect, finite-size charge corrections, 12 runs: 2 to 3 s each on 4 vCPUs (AMD EPYC), summing to 26 s.", "Its runs, timed or not, include those on the perfect crystal, and the semilocal search for the defect's structures."]}}